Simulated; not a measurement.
{"defect": "a vacancy of Si", "place": "3.3 Å into the Si₀.₅Ge₀.₅ from interface 2, relaxed Si₀.₅Ge₀.₅(001) under SiO₂", "stack": "SiO₂ on relaxed Si₀.₅Ge₀.₅(001)", "series": ["the Si vacancy in a stack of SiO₂ on relaxed Si₀.₅Ge₀.₅(001), by its depth at interface 2, relaxed Si₀.₅Ge₀.₅(001) under SiO₂"], "model": "The clean cell has 212 atoms and is 11.1 × 11.1 Å in the plane. It repeats 18 Å of Si₀.₅Ge₀.₅ and 12 Å of amorphous SiO₂, with no vacuum. In the plane the Si₀.₅Ge₀.₅ has r²SCAN's lattice constant (a = 5.550 Å). The alloy is ordered, but its atoms that bond to the film's anions are all Si, and those that bear H are Ge. Its band edges are those of a 16-atom cell, which in r²SCAN lay within 0.06 eV (about 10% of the gap) of the mean of six random 64-atom ones. The film is one small, fully bonded network of about 2.2 g/cm³, which stands in for the glass. The channel's atoms with one, two and three bonds to O number 5, 2 and 1 at interface 1, and 4, 3 and 2 at interface 2. The cell is one of 48 networks that were annealed by switching bonds under a model of springs, with four H atoms on chosen sorts of site. The learned potential PET-MAD relaxed the lowest, and r²SCAN chose among eight for a low energy, a clean gap, a small field in the channel and a usual density. The cell was aged until 47 anneals and pushes with PET-MAD proposed nothing that r²SCAN put 0.01 eV lower. r²SCAN then relaxed its atoms and its period. A real interface has many local structures, and this is only one.", "method": "Plane-wave PAW DFT in our DFT code, with waves that fade out about a cutoff of 510 eV and end at 561, the one k-point (¼, ¼, ¼) and 0.01 eV of Gaussian smearing. The meta-GGA r²SCAN and the screened hybrid HSE06 each relaxed all the atoms, at a fixed lattice. The learned potential PET-MAD, which knows no charge, relaxed 70 starts near this site and proposed 24 forms. Rough neutral single points, and then the relaxed states' orbitals, suggested which charges could be stable with the Fermi level between about -0.2 and 1.2 eV on HSE06's scale below. No charge past ±4 was tried, nor past ±2 in a cell that differs from the clean one only by an O atom or an added H. r²SCAN relaxed the likeliest forms, and some that were built by rule, with the charge +4, +3, +2, +1, 0, −1, −2, −3 or −4. In each charge that it held, it also relaxed any new form among the lowest two that another learned potential found from those forms and 32 or more distortions. That search had two rounds, whose starts and forms are counted together, repeats included. The second had more and other distortions, and handed up to twice as many forms to r²SCAN. HSE06 relaxed the lowest of them and further starts, with the charge +2, +1, 0, −1 or −2. Each charge's lowest state was then solved again, in every functional, with a free spin and a search for lower electronic states. A charge counts only if it stays at the defect. Its periodic images are removed by this study's own solution of Komsa and Pasquarello's model, with a Gaussian charge and a fitted dipole between layers of calculated permittivity, lined up at the far atoms. As a check, HSE06 relaxed each state again in a cell of twice the area, without that search. A layer's band edges are calculated apart, in the same functional on a k-mesh, and lined up by the potential at its inner atoms. They are the bulk material's, and lack a thin layer's confinement, though a monolayer's are those of the lone sheet. A crystal's have r²SCAN's shift from spin–orbit coupling, which nothing else has, and a glass's lie in the tails of its bands. No energy has vibrations or temperature.", "known_errors": "Against 10 measured levels of dangling bonds at Si and SiC under SiO₂, HSE06 was 0.58 eV off on average (28% of the gap). That failed our check, as it did no better between like cases than predicting no change. On Si its +1/0 levels were on average 0.31 eV too low (28%), and its 0/−1 levels 0.13 eV too high (12%). On SiC those of a C adatom over a second-layer C, which may not be the measured centre, were 2.01 eV too high (62%). Against 46 measured levels of main-group defects in bulk crystals, placed in the middle of such stacks' channels, HSE06 gave a value for 43, and was 0.13 eV off on average (7% of the gap). That missed our marks, but beat predicting no change between like cases. Against 24 measured levels of transition metals placed likewise, HSE06 was 0.18 eV off on average (13% of the gap). That passed our check. Against 9 measured levels in insulators, which are less surely assigned, HSE06 gave a value for 7, and was 0.54 eV off on average (8% of the insulator's calculated gap), mostly too low. That missed our marks, but beat predicting no change between like cases. Against 36 measured valence offsets at insulators, HSE06 was 0.73 eV off on average (36% of their size), mostly too low. That missed our marks, but beat predicting no change between like cases. HSE06's isotropic hyperfine couplings were a median of 22% from 9 measured ones. That missed our marks, but beat predicting no change between like cases. This stack's HSE06 barrier for electrons from Si₀.₅Ge₀.₅ into amorphous SiO₂, as a mean over its interfaces, is 0.82 eV (27%) under one laboratory's measurement. A 4×4 k-mesh moved r²SCAN's formation energies of seven defects by up to 0.03 eV (about 1%) in a stack on Si that is 12 Å wide, and a Si vacancy's by 0.18 eV (about 5%) in one of 11 Å. The search for forms had one round unless the method says two, and it can miss a lower one, above all in a glass. After one round, a harder search put some charge over 0.1 eV lower in r²SCAN in 18 of 70 random defects, by 0.55 eV on average (19% of those formation energies) and up to 1.3. After two, a third round did so in 8 of 50 others, by 0.47 eV on average (23% of those formation energies) and up to 1.0. A state with fewer than two unpaired electrons had our DFT code's light search for lower electronic states, and its standard one lowered none of 180 such states. In 139 defects, VASP's r²SCAN levels on the same structures differed by 0.02 eV on average (0.8% of the first layer's HSE06 gap).", "notes": ["In r²SCAN charge 0 lies 0.98 eV lower, by its relaxation alone, once the defect has moved to a site nearby, which isn't counted here.", "In r²SCAN charge −1 lies 0.94 eV lower, by its relaxation alone, once the defect has moved to a site nearby, which isn't counted here.", "In r²SCAN charge −2 lies 0.93 eV lower, by its relaxation alone, once the defect has moved to a site nearby, which isn't counted here.", "In HSE06 these atoms have left their sites in the clean stack, by up to 2.8 Å: in charge 0, Si6. The energies and levels of such a charge include that rearrangement.", "In charge 0 the atoms ended in different forms in HSE06 and r²SCAN, so part of their difference is one of structure.", "At a level outside the gap of Si₀.₅Ge₀.₅, one of the two charges would in time give its carrier to those bands. It stays at the defect here, since this thin cell's gap is wider or its own atoms hold it."], "conventions": "Edges, levels and orbitals count from each functional's own valence edge of Si₀.₅Ge₀.₅, where that layer comes nearest to the defect. A formation energy has the Fermi level there, and exchanges atoms with Si. A solid element has its r²SCAN structure, a dense k-mesh, and no spin unless it's Cr, Mn, Fe, Co or Ni. Atoms keep their numbers in the clean stack. The near atoms' places count from the defect's centre, with z across the layers. Each is at its periodic image nearest that, so a bond may cross the cell's edge. An IAO charge is an atom's charge in our DFT code's intrinsic atomic orbitals. A distortion includes any shift of whole layers against each other, which so small a cell can exaggerate.", "the_site_in_the_clean_stack_in_HSE06": {"atoms": [{"atom": "Si17", "bonds_angstrom": ["Si 2.375", "Ge 2.399", "Ge 2.407", "Si 2.410"], "bond_angles_degrees": [102.4, 108.1, 109.8, 110.7, 112.0, 113.5], "iao_charge": 0.05}], "distances_between_its_neighbours_angstrom": [3.75, 3.87, 3.9, 3.94, 3.99, 4.02]}, "band_edges_eV": {"HSE06": {"Si₀.₅Ge₀.₅": {"valence": 0.0, "conduction": 0.93}, "amorphous SiO₂": {"valence": -4.26, "conduction": 3.22}}, "HISS": {"Si₀.₅Ge₀.₅": {"valence": 0.0, "conduction": 1.18}, "amorphous SiO₂": {"valence": -4.78, "conduction": 3.76}}, "TASK": {"Si₀.₅Ge₀.₅": {"valence": 0.0, "conduction": 0.9}, "amorphous SiO₂": {"valence": -4.02, "conduction": 4.48}}, "r²SCAN": {"Si₀.₅Ge₀.₅": {"valence": 0.0, "conduction": 0.6}, "amorphous SiO₂": {"valence": -3.63, "conduction": 2.73}}, "G₀W₀ from HSE06, in the bulk crystal, on HSE06's scale, with no like correction to the defect's levels": {"known_error": "G₀W₀'s edges aren't shown to be better than the hybrids'. It has no vertex terms or vibrations, its gap of Si is 1.41 eV, or 26% over the 1.12 measured at room temperature, and a start from r²SCAN made seven crystals' gaps 6 to 15% narrower.", "Si₀.₅Ge₀.₅": {"valence": -0.55, "conduction": 0.62}}}, "lowest held charges as the Fermi level rises through the gap of Si₀.₅Ge₀.₅": {"HSE06": ["0", "−1", "−2"], "HISS": ["0", "−1", "−2"], "TASK": ["0", "−1", "−2"], "r²SCAN": ["0", "−1", "−2"]}, "charge_transition_levels": [{"charges": "+1/0", "eV": {"HSE06": -0.23, "HISS": -0.05, "TASK": -0.49, "r²SCAN": -0.22}, "against Si₀.₅Ge₀.₅": {"under the valence edge": ["HSE06", "HISS", "TASK", "r²SCAN"]}, "in_HSE06": {"both_charges_can_be_the_lowest": true, "mass_weighted_distortion_angstrom_root_u": 22.2, "note": "The two charges differ in their bonds, so the distortion and any relaxation energy include that rebonding, which may have a barrier.", "from the edges of Si₀.₅Ge₀.₅, eV": {"over_valence": -0.23, "under_conduction": 1.16}, "from the edges of amorphous SiO₂, eV": {"over_valence": 4.03, "under_conduction": 3.44}, "at the fixed atoms of charge +1": {"vertical_level_eV": 0.06, "relaxation_energy_eV": 0.29}, "eV in a cell of twice the area": -0.29}}, {"charges": "0/−1", "eV": {"HSE06": 0.39, "HISS": 0.6, "TASK": 0.41, "r²SCAN": 0.08}, "against Si₀.₅Ge₀.₅": {"in the gap": ["HSE06", "HISS", "TASK", "r²SCAN"]}, "in_HSE06": {"both_charges_can_be_the_lowest": true, "mass_weighted_distortion_angstrom_root_u": 22.4, "note": "The two charges differ in their bonds, so the distortion and any relaxation energy include that rebonding, which may have a barrier.", "from the edges of Si₀.₅Ge₀.₅, eV": {"over_valence": 0.39, "under_conduction": 0.54}, "from the edges of amorphous SiO₂, eV": {"over_valence": 4.64, "under_conduction": 2.83}, "at the fixed atoms of charge −1": {"vertical_level_eV": 0.11, "relaxation_energy_eV": 0.27}, "eV in a cell of twice the area": 0.38}}, {"charges": "−1/−2", "eV": {"HSE06": 0.8, "HISS": 1.15, "TASK": 0.79, "r²SCAN": 0.59}, "against Si₀.₅Ge₀.₅": {"in the gap": ["HSE06", "HISS", "TASK", "r²SCAN"]}, "in_HSE06": {"both_charges_can_be_the_lowest": true, "mass_weighted_distortion_angstrom_root_u": 3.0, "from the edges of Si₀.₅Ge₀.₅, eV": {"over_valence": 0.8, "under_conduction": 0.13}, "from the edges of amorphous SiO₂, eV": {"over_valence": 5.06, "under_conduction": 2.41}, "at the fixed atoms of charge −1": {"vertical_level_eV": 1.03, "relaxation_energy_eV": 0.22}, "at the fixed atoms of charge −2": {"vertical_level_eV": 0.61, "relaxation_energy_eV": 0.2}, "eV in a cell of twice the area": 0.76}}], "U = E(q+1) + E(q−1) − 2E(q), in eV, by q": {"+1": {"r²SCAN": 0.63}, "0": {"HSE06": 0.61, "HISS": 0.64, "TASK": 0.9, "r²SCAN": 0.3}, "−1": {"HSE06": 0.42, "HISS": 0.55, "TASK": 0.38, "r²SCAN": 0.5}}, "charge_states": [{"charge": "+1", "formation_energy_eV": {"HSE06": 3.55, "HISS": 3.85, "r²SCAN": 3.52}, "in_HSE06": {"net_spin_moment_mu_B": 1, "atoms": [{"atom": "Si26", "bonds_angstrom": {"Si34": 2.325, "Ge33": 2.358, "Ge18": 2.363}, "bond_angles_degrees": [115.9, 116.0, 116.8], "iao_charge": 0.18, "iao_charge_in_the_clean_stack": 0.05}, {"atom": "Ge9", "bonds_angstrom": {"Si1": 2.424, "Si6": 2.425, "Ge22": 2.451, "Ge27": 2.799}, "bond_angles_degrees": [92.2, 95.5, 101.4, 103.7, 103.8, 153.4], "iao_charge": -0.22, "iao_charge_in_the_clean_stack": -0.24}, {"atom": "Ge27", "bonds_angstrom": {"Si38": 2.438, "Ge24": 2.505, "Ge35": 2.58, "Ge9": 2.799}, "bond_angles_degrees": [97.8, 98.8, 101.5, 101.6, 111.4, 144.4], "iao_charge": 0.01, "iao_charge_in_the_clean_stack": -0.03}, {"atom": "Si12", "bonds_angstrom": {"Si2": 2.334, "Ge20": 2.375, "Ge3": 2.396}, "bond_angles_degrees": [96.4, 105.7, 115.5], "iao_charge": -0.02, "iao_charge_in_the_clean_stack": 0.01}], "distances_across_the_defect_angstrom": {"Ge9–Ge27": 2.8, "Si26–Ge9": 3.93, "Ge9–Si12": 4.01, "Si26–Ge27": 4.05, "Ge27–Si12": 4.08, "Si26–Si12": 4.48}, "new_bonds_angstrom": {"Ge9–Ge27": 2.8}, "largest_move_of_a_host_atom_angstrom": {"within 5 Å": 0.53, "beyond": 0.49}, "hirshfeld_spins": {"Si12": 0.56}, "hyperfine_couplings_MHz": [{"atom": "Si12", "isotope": "Si-29", "isotropic": -341.3, "principal_values": [-472.7, -276.7, -274.5]}, {"atom": "Si7", "isotope": "Si-29", "isotropic": -32.4, "principal_values": [-45.3, -26.2, -25.6]}, {"atom": "Si15", "isotope": "Si-29", "isotropic": -24.7, "principal_values": [-35.1, -19.7, -19.2]}, {"atom": "Ge9", "isotope": "Ge-73", "isotropic": -17.7, "principal_values": [-19.2, -17.4, -16.4]}], "localised_orbitals": [{"eV": 0.09, "spin": "down", "filling": 0.0, "share_on_the_near_atoms": 0.61, "largest_shares": {"Si26": 0.31, "Si12": 0.05, "Ge9": 0.05}}, {"eV": 0.16, "spin": "up", "filling": 0.0, "share_on_the_near_atoms": 0.6, "largest_shares": {"Si26": 0.36}}, {"eV": 0.53, "spin": "down", "filling": 0.0, "share_on_the_near_atoms": 0.66, "largest_shares": {"Si12": 0.38, "Si26": 0.06}}], "included_correction_for_periodic_images_eV": 0.0, "near_atoms_angstrom": {"Ge9": [-1.53, -1.02, -0.81], "Ge27": [-1.52, 1.0, 1.12], "Si12": [1.49, 1.5, -1.58], "Si26": [1.5, -1.65, 1.61], "Si1": [-0.45, -2.62, -2.27], "Ge35": [-0.01, 2.52, 2.57], "Si6": [-2.99, 0.13, -2.35], "Si34": [2.67, -0.05, 2.83], "Ge18": [2.73, -2.79, -0.05], "O163": [-2.02, 1.15, -3.16], "Ge24": [-2.81, 2.81, -0.04], "Ge20": [2.82, 2.8, -0.11], "Si38": [-2.87, -0.1, 2.83], "Ge22": [-2.96, -2.75, 0.17], "O208": [-0.01, -1.82, -3.62], "Ge33": [-0.08, -2.91, 2.83], "Si2": [3.26, 0.43, -2.66], "Ge3": [0.26, 3.06, -2.92]}}, "change of HSE06's formation energy in a cell of twice the area, eV": 0.14}, {"charge": "0", "formation_energy_eV": {"HSE06": 3.32, "HISS": 3.8, "r²SCAN": 3.3}, "in_HSE06": {"net_spin_moment_mu_B": 0, "atoms": [{"atom": "Si26", "bonds_angstrom": {"Ge33": 2.374, "Ge18": 2.38, "Si34": 2.478, "Ge9": 2.537}, "bond_angles_degrees": [97.6, 98.4, 103.2, 104.2, 114.2, 139.4], "iao_charge": 0.05, "iao_charge_in_the_clean_stack": 0.05}, {"atom": "Ge9", "bonds_angstrom": {"Si6": 2.313, "Si1": 2.353, "Ge22": 2.485, "Si26": 2.537}, "bond_angles_degrees": [95.0, 99.1, 111.6, 112.0, 114.0, 125.5], "iao_charge": -0.17, "iao_charge_in_the_clean_stack": -0.24}, {"atom": "Ge27", "bonds_angstrom": {"Ge24": 2.433, "Si6": 2.444, "Ge35": 2.465, "Si38": 2.475}, "bond_angles_degrees": [82.4, 102.1, 113.2, 116.4, 118.4, 124.2], "iao_charge": -0.1, "iao_charge_in_the_clean_stack": -0.03}, {"atom": "Si12", "bonds_angstrom": {"Si2": 2.324, "Si6": 2.346, "Ge20": 2.364, "Ge3": 2.365}, "bond_angles_degrees": [89.4, 98.7, 103.6, 110.9, 123.9, 127.4], "iao_charge": -0.06, "iao_charge_in_the_clean_stack": 0.01}, {"atom": "Si6", "bonds_angstrom": {"O163": 1.687, "Ge9": 2.313, "Si12": 2.346, "Ge27": 2.444}, "bond_angles_degrees": [94.4, 102.8, 112.5, 112.9, 117.2, 117.8], "iao_charge": 0.59, "iao_charge_in_the_clean_stack": 1.06}, {"atom": "Si16", "bonds_angstrom": {"O157": 1.709, "Si7": 2.284, "Si21": 2.327, "Ge24": 2.533}, "bond_angles_degrees": [88.9, 101.8, 109.2, 109.8, 111.2, 130.3], "iao_charge": 0.52, "iao_charge_in_the_clean_stack": -0.15}, {"atom": "O157", "bonds_angstrom": {"Si126": 1.65, "Si16": 1.709}, "bond_angles_degrees": [121.9], "iao_charge": -0.89, "iao_charge_in_the_clean_stack": -0.91}], "distances_across_the_defect_angstrom": {"Si26–Ge9": 2.54, "Ge9–Ge27": 3.49, "Ge27–Si12": 3.98, "Ge9–Si12": 3.99, "Si26–Ge27": 4.08, "Si26–Si12": 4.25}, "new_bonds_angstrom": {"Si6–Si12": 2.35, "Si6–Ge27": 2.44, "Ge9–Si26": 2.54, "Si16–O157": 1.71}, "broken_bonds_angstrom": {"Si6–Si16": 3.81, "Si6–O157": 3.98}, "largest_move_of_a_host_atom_angstrom": {"within 5 Å": 2.85, "beyond": 1.02}, "included_correction_for_periodic_images_eV": 0.0, "near_atoms_angstrom": {"Si6": [-0.65, 0.78, -1.05], "Ge9": [-0.78, -1.47, -0.52], "Si26": [1.09, -1.59, 1.19], "Ge27": [-1.55, 1.52, 1.1], "Si12": [1.46, 1.68, -1.5], "O163": [-1.53, 1.18, -2.43], "Si34": [2.51, -0.07, 2.53], "Si1": [-0.34, -2.83, -2.4], "Ge35": [-0.07, 2.77, 2.62], "Si38": [-2.79, 0.06, 2.67], "Ge18": [2.68, -2.8, -0.11], "Ge22": [-2.84, -2.69, 0.15], "Ge33": [-0.04, -2.9, 2.81], "Ge20": [2.81, 2.98, -0.05], "Si2": [3.15, 0.53, -2.61], "O208": [0.04, -1.89, -3.68], "Ge24": [-3.0, 2.85, -0.33], "Ge3": [0.45, 3.28, -2.92], "Si16": [-4.42, 1.12, -1.53], "O157": [-4.11, 0.23, -2.95], "Si21": [-5.55, -0.17, 0.05], "Si7": [4.95, 2.16, -2.6], "Si126": [-4.73, 0.68, -4.41]}}, "change of HSE06's formation energy in a cell of twice the area, eV": 0.08, "higher_forms_without_the_electronic_search": {"HSE06": [{"eV_higher": 0.12, "net_spin_moment_mu_B": 0, "new_bonds_angstrom": {"Ge9–Ge27": 2.81}}], "r²SCAN": [{"eV_higher": 0.05, "net_spin_moment_mu_B": 0, "new_bonds_angstrom": {"Si6–Si12": 2.35, "Si6–Ge27": 2.44, "Ge9–Si26": 2.54, "Si16–O157": 1.71}, "broken_bonds_angstrom": {"Si6–Si16": 3.82, "Si6–O157": 3.98}}, {"eV_higher": 0.97, "net_spin_moment_mu_B": 0, "new_bonds_angstrom": {"Si1–Si12": 2.62, "Ge9–O144": 1.88}, "broken_bonds_angstrom": {"Si1–O144": 3.13}}]}}, {"charge": "−1", "formation_energy_eV": {"HSE06": 3.7, "HISS": 4.39, "r²SCAN": 3.38}, "in_HSE06": {"net_spin_moment_mu_B": 1, "atoms": [{"atom": "Si26", "bonds_angstrom": {"Si34": 2.338, "Ge33": 2.389, "Ge18": 2.39}, "bond_angles_degrees": [110.0, 110.0, 110.4], "iao_charge": 0.0, "iao_charge_in_the_clean_stack": 0.05}, {"atom": "Ge9", "bonds_angstrom": {"Si6": 2.414, "Si1": 2.42, "Ge22": 2.465, "Ge27": 2.72}, "bond_angles_degrees": [90.9, 96.1, 102.1, 102.7, 104.6, 152.9], "iao_charge": -0.18, "iao_charge_in_the_clean_stack": -0.24}, {"atom": "Ge27", "bonds_angstrom": {"Si38": 2.443, "Ge24": 2.494, "Ge35": 2.592, "Ge9": 2.72}, "bond_angles_degrees": [96.9, 99.8, 100.7, 102.4, 111.4, 144.3], "iao_charge": 0.06, "iao_charge_in_the_clean_stack": -0.03}, {"atom": "Si12", "bonds_angstrom": {"Si2": 2.373, "Ge20": 2.419, "Ge3": 2.438}, "bond_angles_degrees": [87.2, 94.2, 102.3], "iao_charge": -0.26, "iao_charge_in_the_clean_stack": 0.01}], "distances_across_the_defect_angstrom": {"Ge9–Ge27": 2.72, "Ge9–Si12": 3.63, "Si26–Ge9": 3.69, "Ge27–Si12": 3.74, "Si26–Ge27": 3.78, "Si26–Si12": 3.87}, "new_bonds_angstrom": {"Ge9–Ge27": 2.72}, "largest_move_of_a_host_atom_angstrom": {"within 5 Å": 0.56, "beyond": 0.48}, "hirshfeld_spins": {"Si26": 0.45}, "hyperfine_couplings_MHz": [{"atom": "Si26", "isotope": "Si-29", "isotropic": -345.1, "principal_values": [-459.0, -288.4, -287.9]}, {"atom": "Si12", "isotope": "Si-29", "isotropic": -82.9, "principal_values": [-88.4, -81.1, -79.1]}, {"atom": "Si42", "isotope": "Si-29", "isotropic": -32.4, "principal_values": [-43.8, -27.1, -26.4]}, {"atom": "Ge45", "isotope": "Ge-73", "isotropic": -18.4, "principal_values": [-22.4, -16.6, -16.1]}], "localised_orbitals": [{"eV": -0.14, "spin": "up", "filling": 1.0, "share_on_the_near_atoms": 0.55, "largest_shares": {"Si12": 0.23, "Ge9": 0.06, "Si2": 0.04, "Si7": 0.04}}, {"eV": -0.07, "spin": "down", "filling": 1.0, "share_on_the_near_atoms": 0.6, "largest_shares": {"Si12": 0.32, "Si2": 0.05, "Si7": 0.05, "Ge9": 0.05}}, {"eV": 0.12, "spin": "up", "filling": 1.0, "share_on_the_near_atoms": 0.57, "largest_shares": {"Si26": 0.22, "Si12": 0.11, "Si42": 0.04, "Ge3": 0.03}}, {"eV": 1.06, "spin": "down", "filling": 0.0, "share_on_the_near_atoms": 0.57, "largest_shares": {"Si26": 0.27, "Ge9": 0.05, "Si34": 0.04}}, {"eV": 1.25, "spin": "up", "filling": 0.0, "share_on_the_near_atoms": 0.42, "largest_shares": {"Ge27": 0.12, "Ge9": 0.09, "Ge35": 0.07, "Ge43": 0.04}}, {"eV": 1.35, "spin": "down", "filling": 0.0, "share_on_the_near_atoms": 0.37, "largest_shares": {"Ge27": 0.09, "Si26": 0.07, "Ge9": 0.05, "Ge35": 0.04}}], "included_correction_for_periodic_images_eV": 0.04, "near_atoms_angstrom": {"Ge9": [-1.54, -1.0, -0.79], "Ge27": [-1.53, 0.97, 1.08], "Si12": [1.28, 1.21, -1.37], "Si26": [1.36, -1.45, 1.44], "Si1": [-0.45, -2.61, -2.23], "Ge35": [-0.01, 2.49, 2.53], "Si6": [-3.02, 0.12, -2.33], "Ge20": [2.75, 2.72, -0.2], "Ge18": [2.73, -2.76, -0.01], "Si34": [2.68, -0.1, 2.82], "O163": [-2.07, 1.14, -3.17], "Ge24": [-2.8, 2.8, -0.04], "Ge33": [-0.02, -2.88, 2.78], "Si38": [-2.87, -0.11, 2.82], "O208": [-0.02, -1.83, -3.6], "Ge22": [-2.98, -2.76, 0.16], "Ge3": [0.35, 2.94, -2.82], "Si2": [3.18, 0.49, -2.6]}}, "change of HSE06's formation energy in a cell of twice the area, eV": 0.08, "higher_forms_without_the_electronic_search": {"r²SCAN": [{"eV_higher": 0.79, "net_spin_moment_mu_B": 1, "new_bonds_angstrom": {"Si6–Si12": 2.35, "Si6–Ge27": 2.45, "Ge9–Si26": 2.57, "Si16–O157": 1.72}, "broken_bonds_angstrom": {"Si6–Si16": 3.8, "Si6–O157": 3.96}}, {"eV_higher": 1.11, "net_spin_moment_mu_B": 1, "new_bonds_angstrom": {"Si1–Si12": 2.6, "Ge9–O144": 1.89}, "broken_bonds_angstrom": {"Si1–O144": 3.14}}]}}, {"charge": "−2", "formation_energy_eV": {"HSE06": 4.51, "HISS": 5.54, "r²SCAN": 3.97}, "in_HSE06": {"net_spin_moment_mu_B": 0, "atoms": [{"atom": "Si26", "bonds_angstrom": {"Si34": 2.34, "Ge33": 2.405, "Ge18": 2.437}, "bond_angles_degrees": [101.2, 102.5, 103.7], "iao_charge": -0.18, "iao_charge_in_the_clean_stack": 0.05}, {"atom": "Ge9", "bonds_angstrom": {"Si6": 2.393, "Si1": 2.407, "Ge22": 2.469, "Ge27": 2.688}, "bond_angles_degrees": [90.6, 98.5, 103.4, 103.9, 104.0, 149.9], "iao_charge": -0.18, "iao_charge_in_the_clean_stack": -0.24}, {"atom": "Ge27", "bonds_angstrom": {"Si38": 2.455, "Ge24": 2.512, "Ge35": 2.605, "Ge9": 2.688}, "bond_angles_degrees": [95.6, 99.2, 100.7, 101.3, 109.4, 147.8], "iao_charge": 0.09, "iao_charge_in_the_clean_stack": -0.03}, {"atom": "Si12", "bonds_angstrom": {"Si2": 2.376, "Ge20": 2.434, "Ge3": 2.436}, "bond_angles_degrees": [86.4, 94.7, 103.0], "iao_charge": -0.25, "iao_charge_in_the_clean_stack": 0.01}], "distances_across_the_defect_angstrom": {"Ge9–Ge27": 2.69, "Si26–Ge27": 3.43, "Si26–Ge9": 3.54, "Ge9–Si12": 3.62, "Ge27–Si12": 3.68, "Si26–Si12": 3.71}, "new_bonds_angstrom": {"Ge9–Ge27": 2.69}, "largest_move_of_a_host_atom_angstrom": {"within 5 Å": 0.54, "beyond": 0.45}, "localised_orbitals": [{"eV": 0.18, "spin": "both", "filling": 1.0, "share_on_the_near_atoms": 0.58, "largest_shares": {"Si12": 0.27, "Ge9": 0.05, "Si2": 0.05, "Si7": 0.05}}, {"eV": 0.62, "spin": "both", "filling": 1.0, "share_on_the_near_atoms": 0.62, "largest_shares": {"Si26": 0.26, "Si12": 0.07, "Si34": 0.04, "Ge9": 0.04}}], "included_correction_for_periodic_images_eV": 0.13, "near_atoms_angstrom": {"Ge27": [-1.47, 0.91, 1.05], "Ge9": [-1.58, -0.99, -0.85], "Si26": [1.18, -1.24, 1.36], "Si12": [1.24, 1.21, -1.41], "Si1": [-0.47, -2.62, -2.23], "Ge35": [0.0, 2.47, 2.53], "Ge18": [2.65, -2.69, 0.07], "Ge20": [2.73, 2.7, -0.19], "Si6": [-3.06, 0.11, -2.37], "Si34": [2.67, -0.17, 2.82], "Ge24": [-2.77, 2.76, -0.04], "Ge33": [0.07, -2.85, 2.77], "Si38": [-2.84, -0.12, 2.81], "O163": [-2.11, 1.14, -3.22], "Ge22": [-2.97, -2.76, 0.16], "O208": [-0.01, -1.85, -3.62], "Ge3": [0.34, 2.97, -2.84], "Si2": [3.17, 0.49, -2.59]}}, "change of HSE06's formation energy in a cell of twice the area, eV": 0.04, "higher_forms_without_the_electronic_search": {"r²SCAN": [{"eV_higher": 1.15, "net_spin_moment_mu_B": 0, "new_bonds_angstrom": {"Si1–Si12": 2.57, "Ge9–O144": 1.89}, "broken_bonds_angstrom": {"Si1–O144": 3.21}}]}}], "HSE06's levels beyond that range, without the electronic search, eV": {"+2/+1": -0.71}, "charges_tried_and_not_held": {"r²SCAN": {"+4": "a hole lay in the stack's own filled states, wholly or in part", "+3": "a hole lay in the stack's own filled states, wholly or in part", "−3": "an electron lay in the stack's own empty states, wholly or in part", "−4": "an electron lay in the stack's own empty states, wholly or in part"}}, "agreement_of_the_functionals": {"formation_energies_of_one_sign": "4 of 4"}, "run_times": ["r²SCAN relaxation in our DFT code (212 atoms): 49 s on 16 vCPUs (AMD EPYC).", "search of the defect's forms with the learned potential PET-MAD, 2 runs (211 atoms): 313 to 446 s each on 16 vCPUs (AMD EPYC).", "r²SCAN single point with a search for lower states in our DFT code (212 atoms): 142 s on 16 vCPUs (AMD EPYC).", "r²SCAN rough single points on the proposed forms in our DFT code, 6 runs (211 atoms): 76 to 265 s each on 16 vCPUs (AMD EPYC, AMD EPYC 9755, Intel Xeon, Intel Xeon 6975P-C).", "r²SCAN relaxation in our DFT code, 58 runs (211 to 212 atoms): 12 to 26 s each on one H100.", "relaxations with a learned potential, and not DFT, 10 runs (211 atoms): 3 to 11 s each on one shared H100.", "r²SCAN single point with a search for lower states in our DFT code, 5 runs (211 atoms): 13 to 18 s each on one H100.", "HSE06 relaxation in our DFT code (212 atoms): 384 s on 16 vCPUs (AMD EPYC).", "HSE06 single point with a search for lower states in our DFT code, 9 runs (211 to 212 atoms): 33 to 43 s each on one H100.", "HSE06 relaxation in our DFT code, 12 runs (211 to 423 atoms): 16 to 85 s each on one H100.", "HISS single point with a search for lower states in our DFT code, 4 runs (211 atoms): 48 to 49 s each on one H100.", "HISS single point with a search for lower states in our DFT code (212 atoms): 56 s on one H200.", "TASK single point with a search for lower states in our DFT code, 4 runs (211 atoms): 12 to 16 s each on one H100.", "TASK single point with a search for lower states in our DFT code (212 atoms): 108 s on 16 vCPUs (AMD EPYC).", "HSE06 relaxation in our DFT code (424 atoms): 531 s on 60 vCPUs (AMD EPYC)."]}